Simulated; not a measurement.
{"formula": "La3GeSe2", "space_group": "Immm", "property": "optical response and colour of a metal", "method": {"name": "r²SCAN+rVV10", "program": "dft", "known_error": "In our tests on 21 metals, its reflectance near 633 nm missed the measured one by 4 percentage points in the median, but by 19 to 28 in copper, TiN and AuAl₂, and in an earlier test by 38 in VN."}, "notes": ["The spectrum is that of independent particles, without local fields or spin–orbit coupling. The free electrons' damping isn't calculated, but taken as 0.1 eV. The transitions between bands are smeared by 0.1 eV, and their lifetimes, which would smooth peaks and dips, are left out.", "A reflectance is a flat surface's at normal incidence, and the colour is that of its mirror reflection in daylight. They and ε are means over polarisations. The film is free-standing and has that mean ε, and the sunlight is AM1.5G. The sphere is far smaller than the wavelength, and a value for a range is a mean over photon energy.", "r²SCAN+rVV10 misplaces the f levels of La, so the transitions from or to them are unreliable.", "The lowest plasmon is taken as the first energy at which ε₁ rises through zero with an ε₂ under 2, or under 5 if that zero is sharp. The strongest peak of energy loss can lie far higher. Over 8 eV ε₁ often grazes zero, so the plasmon can be many eV wide, and another zero could have counted. Its energy hasn't been tested against measurement."], "values": {"unscreened_plasma_energy_of_free_electrons_eV": 3.44, "least_unscreened_plasma_energy_over_polarisations_eV": 3.29, "polarisation_of_plasmon_and_onset": "none, as they are those of the mean ε", "lowest_plasmon_eV": 11.78, "interband_onset_eV": null, "reflectance_percent": {"450 nm": 30, "550 nm": 29, "633 nm": 29, "650 nm": 29}, "permittivity_at_633_nm": {"ε1": 4.8, "ε2": 6.6}, "interband_ε2": {"0.5 eV": 5.5, "0.75 eV": 1.5, "1 eV": 2.9, "1.25 eV": 6.1, "1.5 eV": 7.3, "2 eV": 6.4, "3 eV": 6.5, "5 eV": 7.6}, "colour_CIELAB": {"L*": 61, "a*": -1, "b*": -2, "C*": 2}, "sunlight_absorbed_by_an_opaque_piece_percent": 65, "daylight_through_a_10_nm_film_percent": 52, "width_of_hyperbolic_range_eV": 0.0, "absorption_of_a_small_sphere_in_water_um2_per_um3": {"400 to 700 nm": 15, "700 to 1350 nm": 10}, "mean_interband_ε2_from_800_to_2500_nm": 4.3}, "structure": {"cell": {"a": 4.364, "b": 6.133, "c": 13.05}, "sites": [["La", "2a", 0, 0, 0], ["La", "4i", 0, 0, 0.3385], ["Ge", "2d", 0.5, 0, 0.5], ["Se", "4j", 0.5, 0, 0.1674]], "relaxed_in": "r²SCAN+rVV10", "starting_structure": "a calculated one from the Open Quantum Materials Database"}, "ground_state": {"method": "r²SCAN+rVV10", "program": "dft", "energy_above_hull_meV_per_atom": 0, "magnetic_order": "none"}, "notes_on_the_results": {"notes": ["The free electrons' plasma energy is 3.44 eV (3.3 along a, 3.6 along b and 3.4 along c). The mean ε₁ first rises through zero at 0.97 eV, but with an ε₂ of 3.7 that is too damped to count as a plasmon. With such a loss a zero counts only if its width is under a fifth of its energy, and this one's width is 0.21 eV, which depends on the assumed damping. The lowest zero that is sharp, or has little loss, is the plasmon at 11.78 eV. By axis, the lowest plasmons are: none under 8 eV (a zero at 0.98 eV is too damped) along a, 0.92 eV along b and none under 8 eV (a zero at 1.01 eV is too damped) along c.", "Up to 8 eV, the mean ε₂ of the transitions between bands has local peaks of 7.4 at 1.6 eV and 9.1 at 5.4 eV. It is already over 1 at 0.3 eV, the lowest energy that is looked at, so no onset is given. A clear window, in which it stays under 1 just above the plasmon, is looked for only where the plasmon lies under 5 eV.", "At 633 nm, depending on the polarisation, it reflects 25% along a, 31% along b and 30% along c, a contrast of 5 points by the unrounded values.", "Between 0.5 and 5 eV, a small sphere of it in water absorbs with its most prominent peak at 0.88 eV, where its cross-section for each volume is 26 μm² per μm³ and ε is −3.9 + 3.2i for the polarisation that absorbs most. The sphere's plasmon needs ε₁ near −3.5 and a small ε₂.", "From 6.55 eV to 6.94 eV, ε₁ is negative for one polarisation and positive for another, and that is the widest of several such stretches. But to count as hyperbolic it has to be larger in size than ε₂ in both, and no such range is 0.05 eV wide. Within that stretch it comes nearest at 6.81 eV, where ε is −0.84 + 7.5i along a, −0.40 + 6.7i along b and 0.77 + 6.9i along c."]}, "run_times": {"this_property": ["r²SCAN+rVV10 single point with independent-particle optics (6 atoms, 360 k-points, 180-point k-mesh for the optics, 126 bands, k·p interpolation between the k-points): 2.3 min on 4 vCPUs (AMD EPYC)."]}}